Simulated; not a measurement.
{"formula": "MoS2", "space_group": "P6_3/mmc", "property": "a dopant's or impurity's charge states, levels and formation energy", "of": {"defect": "B on S's site"}, "series": ["Guests on S's site in MoS2 (P6_3/mmc)", "B on S's site in different crystals"], "results": {"r²SCAN+rVV10": {"method": {"name": "r²SCAN+rVV10 supercell at one k-point, searched from several starting structures in PBEsol, corrected for its size, and set against HSE06's band edges, with the energies of the states that are stable or nearly so from a larger supercell of 114 atoms at four k-points", "program": "VASP 6.6.1 for the supercells and the alignment of the band edges, and our DFT code for the host's permittivities, gap in HSE06 and competing phases, with our own scripts for the search, the relaxations and the size correction", "known_error": "As it's run here, against 16 measured levels of s and p elements on a site (12 in Si or Ge), this method was 0.09 eV off on average, or 7% of the gap (34% at worst), where guessing mid-gap is 31% off. That passed our mark. It gave no value for 2 more. The tests of the method as it's run here weren't blind: the calculation, and our rules for which values count, were refined after results on those cases had been seen, though nothing was fitted to them. Formation energies were checked only for 8 interstitial 3d metals in Si, and were 0.43 eV (16%) from measured ones on average, and mostly too low.", "formation_energies": "They are VASP's, all raised by 0.01 eV, which is our DFT code's difference from it on single points at a charge of −1, each with its own elements. That is because VASP's PAW files here are lighter."}, "values": {"host_band_gap_in_HSE06_eV": 1.48, "stable_charges": [0, -1], "transition_levels": [{"charges": "0/-1", "rests_on": "a hydrogen-like model with r²SCAN's band mass", "above_valence_band_eV": 0.09, "below_conduction_band_eV": 1.39, "kind": "shallow acceptor"}], "formation_energy_with_fermi_level_at_valence_band_top_eV": {"0": 3.33, "-1": 3.42}, "formation_energy_with_fermi_level_in_mid_gap_eV": 2.68, "growth_for_these_energies": {"favours_the_defect": "most", "chemical_potentials_from_elements_at_0_K_eV": {"B": -0.2, "S": -1.0}, "in_equilibrium_with": ["solid MoB₂ from the Materials Project"]}}, "bader_charges": {"method": "Bader's partition of r²SCAN+rVV10's density in our DFT code, on VASP's structures and spins, in units of e. They are usually much smaller than formal charges.", "by_the_cell's_charge": {"−1": {"guest": -0.34, "atom_that_it_replaces": -0.66, "nearest_neighbours": [{"element": "Mo", "count": 3, "mean_charge": 1.19, "in_the_perfect_crystal": 1.32}, {"element": "S", "count": 1, "mean_charge": -0.66, "in_the_perfect_crystal": -0.66}]}}}, "second_code": {"method": "Our DFT code repeated the stable states in r²SCAN+rVV10 as single points on VASP's structures and spins, with its own PAW files and its own energies of the elements. It then searched each for a lower electronic state, with the spin free and the atoms held. The structures, the band edges, any change in a larger supercell and any hydrogen-like estimate are taken from the first calculation, so those aren't checked.", "formation_energy_from_the_elements_in_mid_gap": {"VASP_eV": 3.47, "dft_eV": 3.48, "difference_as_percent": 0.3}, "search_by_charge": {"−1": "It found no state more than 0.05 eV lower."}}}, "HSE06": {"method": {"name": "HSE06 supercell at one k-point, with the atoms relaxed from where r²SCAN+rVV10 left them after a search in PBEsol, and corrected for its size, with r²SCAN+rVV10's changes of energy in a larger supercell of 114 atoms at four k-points", "program": "Our DFT code, after the semilocal runs in VASP 6.6.1, with our own scripts for the search, the relaxations and the size correction", "known_error": "As it's run here, against 18 measured levels of s and p elements on a site (13 in Si or Ge), this method was 0.08 eV off on average, or 9% of the gap (36% at worst), and mostly too high, where guessing mid-gap is 32% off. That passed our mark. The tests of the method as it's run here weren't blind: the calculation, and our rules for which values count, were refined after results on those cases had been seen, though nothing was fitted to them."}, "values": {"host_band_gap_eV": 1.35, "stable_charges": [0, -1], "transition_levels": [{"charges": "0/-1", "rests_on": "a hydrogen-like model with r²SCAN's band mass", "above_valence_band_eV": 0.09, "below_conduction_band_eV": 1.26, "kind": "shallow acceptor"}]}}, "DD-RSH-CAM": {"method": {"name": "DD-RSH-CAM supercell at one k-point, with the atoms relaxed from where r²SCAN+rVV10 left them after a search in PBEsol, and corrected for its size, with r²SCAN+rVV10's changes of energy in a larger supercell of 114 atoms at four k-points", "program": "Our DFT code, after the semilocal runs in VASP 6.6.1, with our own scripts for the search, the relaxations and the size correction", "known_error": "As it's run here, against 16 measured levels of s and p elements on a site (13 in Si or Ge), this method was 0.10 eV off on average, or 10% of the gap (42% at worst), and mostly too high, where guessing mid-gap is 31% off. That passed our mark. It gave no value for 2 more. The tests of the method as it's run here weren't blind: the calculation, and our rules for which values count, were refined after results on those cases had been seen, though nothing was fitted to them."}, "values": {"host_band_gap_eV": 1.38, "stable_charges": [0, -1], "transition_levels": [{"charges": "0/-1", "rests_on": "a hydrogen-like model with r²SCAN's band mass", "above_valence_band_eV": 0.09, "below_conduction_band_eV": 1.29, "kind": "shallow acceptor"}]}}}, "agreement": "The functionals r²SCAN+rVV10, HSE06 and DD-RSH-CAM agree that this defect can turn negative (an acceptor level), and that it is stable at a charge of 0 and −1. A level counts here however deep it is, and needn't dope the crystal. The one level that can be compared is (0/−1): r²SCAN+rVV10, HSE06 and DD-RSH-CAM make it shallow by the same hydrogen-like model, and differ by 1% of the gap. These results aren't independent: the hybrids start from r²SCAN+rVV10's structures and spins, or from each other's, and try no other charge, and r²SCAN+rVV10 takes HSE06's band edges.", "formation_energy_from_the_elements_in_mid_gap": {"about": "The guest comes from its element at 0 K, and any atom that it replaces returns to its own, so no compound limits their chemical potentials. The Fermi level is in the middle of HSE06's gap, and each method has its own lowest charge there. The elements have r²SCAN's structures and magnetic orders in each method, but for weak moments and moves worth under 0.05 eV, and any change that r²SCAN found in a larger supercell is added in each. Unless it's noted otherwise, the r²SCAN and rev-vdW-DF2 values are VASP's, shifted by our DFT code's difference from it on single points in r²SCAN. The HSE06 value comes from the same code and supercells as its levels, with no dispersion forces. The rev-vdW-DF2 value comes from single points in VASP on r²SCAN's structures and spins, at each charge within 0.5 eV of the lowest in r²SCAN. HSE06's and rev-vdW-DF2's formation energies haven't been checked against measurements.", "r²SCAN+rVV10": {"program": "VASP, shifted towards our DFT code", "charge": -1, "energy_eV": 3.48}, "HSE06": {"program": "our DFT code", "charge": -1, "energy_eV": 3.25, "by_charge_with_fermi_level_at_valence_band_top_eV": {"−1": 3.92}}, "rev-vdW-DF2": {"program": "VASP, shifted towards our DFT code", "charge": -1, "energy_eV": 3.4}, "agreement": {"on_the_sign": "they agree", "spread_eV": 0.23, "spread_as_percent_of_the_mean_size": 7}}, "explaining_quantities": {"about": "These are for the first supercell, and the charges that came out stable, except those whose energy is only an estimate. Each functional relaxes from the last one's structure, and stops once it's predicted to gain under 8 meV more (16 in r²SCAN, after its first step), so distances may be a few hundredths of an Å off its own minimum, or still the last one's. One k-point can split bonds that should be equal, by as much as 6% for a soft centre in a narrow gap, and so a splitting of that size doesn't show a real distortion. A guest's move off its site may be false too. Orbitals are Kohn–Sham ones at the supercell's one k-point, which misses the band edges, and count from that functional's own valence-band top with no correction for the cell's charge, so they aren't transition levels. The nearest atoms needn't all be bonded.", "host_band_edges_on_r²SCAN+rVV10's_structure_with_the_mean_potentials_aligned": {"r²SCAN+rVV10": {"valence_band_top_eV": 0.0, "conduction_band_bottom_eV": 1.02}, "HSE06": {"valence_band_top_eV": -0.29, "conduction_band_bottom_eV": 1.19}}, "host_static_permittivity_in_r²SCAN_principal_values": [5.8, 14.8, 14.8], "r²SCAN+rVV10": {"moments_and_shares": "within VASP's atomic spheres", "nearest_atoms_of_the_replaced_atom_Å": {"Mo": [2.4, 2.4, 2.4]}, "by_charge": {"-1": {"no_atom_moved_in_this_functional": true, "nearest_atoms_Å": {"Mo": [2.11, 2.12, 2.13], "S": [2.49]}, "guest_off_its_site_Å": 0.59, "largest_move_of_a_host_atom_Å": 0.06, "the_cell's_moment_μB": 0, "highest_filled_orbital": {"eV": 0.0, "percent_on_the_guest": 4}, "lowest_empty_orbital": {"eV": 1.26, "percent_on_the_guest": 0}}}}, "HSE06": {"moments_and_shares": "Hirshfeld's and Voronoi's, in our DFT code", "nearest_atoms_of_the_replaced_atom_Å": {"Mo": [2.39, 2.39, 2.39]}, "by_charge": {"-1": {"no_atom_moved_in_this_functional": true, "nearest_atoms_Å": {"Mo": [2.1, 2.11, 2.12], "S": [2.45]}, "guest_off_its_site_Å": 0.59, "largest_move_of_a_host_atom_Å": 0.06, "the_cell's_moment_μB": 0, "highest_filled_orbital": {"eV": -0.03, "percent_on_the_guest": 5}, "lowest_empty_orbital": {"eV": 1.63, "percent_on_the_guest": 0}}}}, "DD-RSH-CAM": {"moments_and_shares": "Hirshfeld's and Voronoi's, in our DFT code", "nearest_atoms_of_the_replaced_atom_Å": {"Mo": [2.39, 2.39, 2.39]}, "by_charge": {"-1": {"no_atom_moved_in_this_functional": true, "nearest_atoms_Å": {"Mo": [2.1, 2.11, 2.12], "S": [2.45]}, "guest_off_its_site_Å": 0.59, "largest_move_of_a_host_atom_Å": 0.06, "the_cell's_moment_μB": 0, "highest_filled_orbital": {"eV": -0.01, "percent_on_the_guest": 5}, "lowest_empty_orbital": {"eV": 1.64, "percent_on_the_guest": 0}}}}}, "structure": {"host": {"relaxed_in": "r²SCAN+rVV10", "relaxed_by": "our DFT code", "cell": {"a": 3.173, "c": 12.436}, "sites": [["Mo", "2c", "1/3", "2/3", 0.25], ["S", "4f", "1/3", "2/3", 0.6249]], "starting_structure": "a measured one from the Crystallography Open Database"}, "defect_in_r²SCAN+rVV10": {"supercell_vectors_Å": [[9.52, 0.0, 0.0], [4.76, 8.244, 0.0], [0.0, 0.0, 12.436]], "the_16_nearest_atoms_from_the_guest_by_charge_Å": {"-1": [["Mo", -1.62, -0.93, 0.98], ["Mo", 1.63, -0.94, 0.99], ["Mo", 0.0, 1.89, 0.98], ["S", 0.0, 0.0, 2.49], ["S", 3.14, 0.0, -0.61], ["S", 1.57, -2.73, -0.61], ["S", 1.57, 2.73, -0.61], ["S", -1.58, -2.73, -0.61], ["S", -3.15, 0.0, -0.61], ["S", -1.58, 2.73, -0.61], ["Mo", 0.0, -3.66, 0.94], ["Mo", -3.17, 1.84, 0.94], ["Mo", 3.18, 1.84, 0.94], ["S", 3.2, 0.02, 2.51], ["S", 1.61, 2.77, 2.51], ["S", -1.59, -2.77, 2.51]]}}}, "notes": {"on all the methods": ["Charges from +1 to −3 were calculated, in a supercell of 54 atoms whose images lie 9.5 Å apart. There, at one mean-value k-point, away from Γ, VASP relaxed 45 defect structures with PBEsol, and then, with r²SCAN+rVV10, the best at each charge that the defect held. A relaxation stops, often at its first step in the second functional, once it is predicted to gain under 4 meV more in the first or 8 meV in the second (16 after its first step), and that gain is counted. One that runs out of steps may have up to 50 meV left. The size correction (after Kumagai and Oba) uses a static permittivity of 5.8 to 14.8 by axis. That correction takes the crystal as uniform, and served for the search's comparisons of sites, structures and spins in PBEsol and r²SCAN+rVV10, and for relaxation energies. For the formation energies and levels it was then replaced, in each functional and supercell, by a like correction for a Gaussian charge in a stack of dielectric slabs, one for each layer, with 0.7 Å of vacuum between them and the same overall permittivities. That includes a dipole across the nearest gap between layers, whose size was matched to the far atoms' potentials. None of the tests against measurements used the slabs. Of the structures in PBEsol, 28 began from random distortions, at charges of +1, 0 and −1, and two of these came to no usable end. Where PBEsol left other forms near the best there, the lowest few were relaxed in r²SCAN+rVV10 too. That stage found no clearly lower state that is counted. That gave a lower state, in the first supercell by 0.12 eV at +1 (from 2 to 0 μB).", "Each layer's mean position in its plane was held, since in a supercell one defect can make whole layers slide, as it couldn't in a large crystal.", "Only the nearest neighbours are listed, so longer bonds may be left out.", "Every value leaves out spin–orbit coupling, which in r²SCAN+rVV10 hardly changes the host's gap.", "The host was relaxed with its symmetry kept. On a coarser k-mesh that both codes took, VASP's gap with the supercell's PAW files differs from our DFT code's in HSE06 by +0.013 eV (+0.9%), and in DD-RSH-CAM by +0.011 eV (+0.7%).", "DD-RSH-CAM's share of exact exchange comes from the electronic permittivity in r²SCAN, and wasn't made self-consistent. Fitted to the screening in the random-phase approximation on r²SCAN's bands, its inverse range is 1.39 Å⁻¹.", "The search can still miss a lower structure. In 91 settled defects of a random sample, twelve further random starting structures at each charge that they held lowered the least energy at some Fermi level by over 0.1 eV in 11, in r²SCAN's first supercell. The median of those falls was 0.4 eV (17% of the gap), and the largest 1.9 eV. Counting unstable charges too, 27 of 424 states fell by over 0.1 eV. This record's values include no such further random structures.", "To scale any error here, 0.1 eV is 6.8% of this crystal's gap in HSE06. The tests and other runs of ours that the methods' notes cite mostly used earlier builds of the programs."], "on r²SCAN+rVV10": ["Aligned by the mean electrostatic potential, HSE06's valence-band top lies 0.29 eV below r²SCAN+rVV10's, and its conduction-band bottom 0.17 eV above r²SCAN+rVV10's, whose gap is 1.02 eV with the supercell's settings. Unless it is said below, a deep level stays put while those edges move, so its depth changes by that edge's shift.", "With r²SCAN+rVV10, VASP also relaxed the states that are stable or nearly so in a larger supercell, of 114 atoms whose images lie 13.8 Å apart, and corrected them likewise. That changed their energies by −0.03 eV at 0 and −0.01 eV at −1. In that cell they and the perfect crystal were last relaxed with four k-points in place of one, which by itself changed their energies by up to 0.01 eV, except that a state with a trapped or a widely spread carrier kept one, and takes that change from a state without it. The results include those changes, while the structures are the first cell's. Any other charge takes the change of the nearest one that was repeated. Counting from the valence-band top, the first cell alone gave (0/−1) shallow, about 0.086 eV from the valence-band top by a hydrogen-like model.", "The level (0/−1) is shallow: no deeper state of its hole was found by a search that began in PBEsol, and a hydrogen-like model with a calculated band mass of 0.74 free-electron masses binds it by roughly 0.086 eV.", "At a charge of −1, it has 3 Mo at 2.12 Å and 1 S at 2.49 Å, where S had 3 Mo at 2.40 Å, and lies 0.6 Å off the site.", "With the Fermi level at the valence-band top, the formation energy is 3.92 eV at a charge of +1. By these runs that charge is never stable, and in a larger cell the defect may not keep it.", "The chemical potentials rest on energies at 0 K in r²SCAN+rVV10, by our DFT code, of the elements, the host and any competing phases, each relaxed within its symmetry and searched for lower magnetic states in small cells. Those phases were picked from lists of known and predicted crystals by earlier calculations and learned potentials' estimates, so one may have been missed. Unmeasured cells that seem to be only the host with a little of the guest weren't counted.", "The formation energy depends only on the difference between the two chemical potentials, and other pairs may give the same."], "on HSE06": ["Our DFT code then relaxed the perfect cell and four of the defect's structures in HSE06, on the same lattice but without dispersion forces. The perfect cell's atoms moved by up to 0.02 Å, which gained 0.14 eV, and the defect's structures were given the same moves beforehand. The valence-band top and the gap of 1.35 eV are HSE06's by our DFT code for the crystal's own cell, whose atoms were relaxed likewise, but on a k-mesh and with its symmetry kept. That narrowed the gap by 0.13 eV.", "At each structure's end our DFT code searched for a lower electronic state, with the net spin free. The atoms were held in that search, so it can miss a state that is lower only once they have moved. For the states that count it found none more than 0.03 eV lower.", "With r²SCAN+rVV10, VASP also relaxed the states that are stable or nearly so in a larger supercell, of 114 atoms whose images lie 13.8 Å apart, and corrected them likewise. That changed their energies by −0.03 eV at 0 and −0.01 eV at −1. In that cell they and the perfect crystal were last relaxed with four k-points in place of one, which by itself changed their energies by up to 0.01 eV, except that a state with a trapped or a widely spread carrier kept one, and takes that change from a state without it. HSE06 wasn't run in that cell, and its energies at those charges are given the same changes. Any other charge takes the change of the nearest one that was repeated.", "As the Fermi level rises through the gap, the defect's charge goes from 0 to −1. (0/−1) is shallow: no deeper state of its hole was found, and a hydrogen-like model with a calculated band mass of 0.74 free-electron masses binds it by roughly 0.086 eV. No positive state was found to be stable in the gap (though the crossing (+1/−1) lies only 0.16 eV inside the valence band).", "Counting from the valence-band top, the study from r²SCAN+rVV10's energies, in HSE06's gap of 1.48 eV on r²SCAN's structure, has (0/−1) shallow, about 0.086 eV from the valence-band top by a hydrogen-like model.", "At a charge of −1, it has 3 Mo at 2.11 Å and 1 S at 2.45 Å, where S had 3 Mo at 2.39 Å, and lies 0.6 Å off the site.", "The defect's own relaxation in HSE06 gained 0.00 eV at +1, 0.01 eV at 0 and 0.00 eV at −1.", "A shallow level's depth isn't the hybrid's own, since the model takes the mass and permittivity that the study in r²SCAN used."], "on DD-RSH-CAM": ["Our DFT code then relaxed the perfect cell and four of the defect's structures in DD-RSH-CAM, on the same lattice but without dispersion forces. The perfect cell's atoms moved by up to 0.02 Å, which gained 0.14 eV, and the defect's structures were given the same moves beforehand. The valence-band top and the gap of 1.38 eV are DD-RSH-CAM's by our DFT code for the crystal's own cell, whose atoms were relaxed likewise, but on a k-mesh and with its symmetry kept. That narrowed the gap by 0.11 eV. DD-RSH-CAM's share of exact exchange falls from 100% at short range to 8% at long range, which is the inverse of the crystal's electronic permittivity, and is half way between at 0.3 Å. Where a band edge is made of d levels whose shell isn't full, DD-RSH-CAM's gap can be far too wide: by 1 to 3 eV in the monoxides from MnO to NiO (Liu et al., 2020, J. Phys.: Condens. Matter 32, 015502). In our tests it is 0.7 eV too wide in TiO₂, whose shell is empty, and in LiCoO₂, whose cobalt has no moment, it is 6.5 eV where HSE06 gives 4.2.", "At each structure's end our DFT code searched for a lower electronic state, with the net spin free. The atoms were held in that search, so it can miss a state that is lower only once they have moved. For the states that count it found none more than 0.03 eV lower.", "With r²SCAN+rVV10, VASP also relaxed the states that are stable or nearly so in a larger supercell, of 114 atoms whose images lie 13.8 Å apart, and corrected them likewise. That changed their energies by −0.03 eV at 0 and −0.01 eV at −1. In that cell they and the perfect crystal were last relaxed with four k-points in place of one, which by itself changed their energies by up to 0.01 eV, except that a state with a trapped or a widely spread carrier kept one, and takes that change from a state without it. DD-RSH-CAM wasn't run in that cell, and its energies at those charges are given the same changes. Any other charge takes the change of the nearest one that was repeated.", "As the Fermi level rises through the gap, the defect's charge goes from 0 to −1. (0/−1) is shallow: no deeper state of its hole was found, and a hydrogen-like model with a calculated band mass of 0.74 free-electron masses binds it by roughly 0.086 eV. No positive state was found to be stable in the gap (though the crossing (+1/−1) lies only 0.11 eV inside the valence band).", "Counting from the valence-band top, the study from r²SCAN+rVV10's energies, in HSE06's gap of 1.5 eV, has (0/−1) shallow, about 0.086 eV from the valence-band top by a hydrogen-like model.", "At a charge of −1, it has 3 Mo at 2.11 Å and 1 S at 2.45 Å, where S had 3 Mo at 2.39 Å, and lies 0.6 Å off the site.", "The defect's own relaxation in DD-RSH-CAM gained 0.00 eV at +1, 0.01 eV at 0 and 0.00 eV at −1.", "A shallow level's depth isn't the hybrid's own, since the model takes the mass and permittivity that the study in r²SCAN used."]}, "run_times": ["HSE06 single point, with a search for lower states, in our DFT code (54 atoms): 11 s on one H200.", "HSE06 relaxation, with a search for lower states, in our DFT code, 5 runs (54 atoms): 10 to 20 s each on one H200.", "HSE06 band edges of the host in our DFT code (6 atoms): 6 s on 16 vCPUs (AMD EPYC).", "HSE06 relaxation of the host's own cell in our DFT code (6 atoms): 13 s on 8 vCPUs (AMD EPYC).", "HSE06 band edges of the host in our DFT code (6 atoms): 16 s on 8 vCPUs (Intel Xeon).", "DD-RSH-CAM single point, with a search for lower states, in our DFT code (54 atoms): 21 s on one H200.", "DD-RSH-CAM relaxation, with a search for lower states, in our DFT code, 5 runs (54 atoms): 12 to 31 s each on one H200.", "DD-RSH-CAM band edges of the host in our DFT code (6 atoms): 6 s on 16 vCPUs (AMD EPYC).", "DD-RSH-CAM relaxation of the host's own cell in our DFT code (6 atoms): 11 s on 8 vCPUs (AMD EPYC).", "DD-RSH-CAM band edges of the host in our DFT code (6 atoms): 17 s on 8 vCPUs (Intel Xeon).", "HSE06 single point of a reference in our DFT code, 2 runs (12 to 32 atoms): 18 to 44 s each on 8 vCPUs (AMD EPYC).", "r²SCAN+rVV10 single point, with a search for lower states, in our DFT code, 2 runs (54 atoms): 56 to 77 s each on 8 vCPUs (AMD EPYC).", "r²SCAN+rVV10 single point of a reference in our DFT code, 2 runs (12 to 32 atoms): 3 to 9 s each on 8 vCPUs (AMD EPYC, Intel Xeon)."]}